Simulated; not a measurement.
{"step": "SiClI* → SiCl* + I*", "face": "HfSi(210)", "about": "Part of a network of reactions for the thermal atomic layer deposition of HfSi on itself. The slab was cut from the crystal at rev-vdW-DF2's lattice (a = 6.878, b = 3.778, c = 5.234 Å), and is 6.0 Å thick, with its lowest 42% of atoms held and Si outermost. In rev-vdW-DF2 it had the lowest surface energy of 39 endings of 9 low-index faces that aren't polar, each in its smallest cell, at chemical potentials midway between those of the film's equilibria with its two neighbouring solids. In rev-vdW-DF2's tests of this slab with Cl, CO and an adatom, a finer k-mesh than the energies' moved an energy of adsorption by up to 0.004 eV (0.2%), a wider cell (where the site was the same) by 0.009 eV (0.5%), and more held layers by 0.07 eV (4.1%), where the percentages are of those energies' mean size.", "method": "Plane-wave PAW DFT in our DFT code. rev-vdW-DF2 made the structures and vibrations, from starts that learned potentials proposed, and r²SCAN+rVV10, optB88-vdW and RPBE are single points on those structures. optB88-vdW is close kin to rev-vdW-DF2, so their agreement shows little, and RPBE has no dispersion, so it binds large fragments too weakly. A star marks what is adsorbed. Each fragment is alone in its cell on a clean face, where a film that grows is crowded and rough. Energies are electronic, with no zero-point energy unless they say so. The slab is Hf24Si24, with its lowest 20 atoms held, in a cell of 1.07 nm² by 22.5 Å, with a dipole correction. Its k-mesh is 2×2 shifted for structures and 3×3 for energies, which are extrapolated from a Gaussian smearing of 0.2 eV. Each energy had a search for lower electronic states. rev-vdW-DF2's also tested for a magnet, and the other methods have spin only where it found one. Wavenumbers are with the slab held still, so by the reduced mass the stretch of a bond to one of its atoms is too low, by up to about half where that atom is much the lighter. Reactants and products are each at their lowest found, and apart, from runs that aren't among those timed here. Atoms count as bonded within 1.22 times the sum of their covalent radii plus 0.1 Å, and hollows of different stacking aren't told apart.", "search": "The learned potential PET-MAD began 18 scans and 40 guesses with the bonds half made, and refined the lowest, which it also tried at 24 other places. Another learned potential climbed from 32 copies of the lowest tops. DFT tried 3 of the lowest paths, and a lower one may exist. Moves between sites and conformers are taken to be faster than the step. One calculator jumped between all these structures, which is the likely cause of any warning on its trajectory's energy.", "known_errors": ["Against 15 barriers of small molecules on Ru, Rh, Ir and NiAl, derived from measurements (three are those of functionals that match molecular beams, one of them RPBE), the mean absolute error was 0.41 eV (46% of the mean size) in rev-vdW-DF2, 0.50 (55%) in r²SCAN+rVV10, 0.35 (39%) in optB88-vdW and 0.16 (18%) in RPBE. On average rev-vdW-DF2 put the 7 from the gas 0.56 eV (77%) too low, the 5 splittings on the surface 0.29 eV (31%) too low and the 3 recombinations 0.28 eV (22%) too high. In rev-vdW-DF2, 29 differences between them of over 0.2 eV (0.87 on average) were 58% off, and 86% had the right sign. So rev-vdW-DF2 missed our pass mark (0.2 eV and 25%, with differences under 50% off and 85% right in sign). RPBE met it. Trends between faces are barely tested. No measured case had a halogen, a precursor or a large ligand, or was on Mo or a silicide.", "A random 162 steps were searched again on PET-MAD alone, about three times as hard and from another seed. In rev-vdW-DF2 its top was over 0.1 eV lower (about 14% of a typical barrier) in 24, and that much higher in 11. Only 10 of the lower ones were converged saddles that lead to the products, and those were at most 0.5 eV lower.", "As a test of the program alone, VASP made r²SCAN+rVV10 single points on the same structures for 1099 steps of smaller fragments without spin. Its barriers differed from our DFT code's by a mean 0.004 eV (0.6% of their mean size), and by at most 0.03."], "outcome": "The top is a saddle that was converged on DFT's forces, with a negative curvature along its mode. DFT relaxations from its two sides gave the structures before and after it. Those could stop at 0.05 eV/Å, so either may be a shelf and no true minimum.", "top_above_the_reactants_eV": {"rev-vdW-DF2": 0.12, "r²SCAN+rVV10": 0.17, "optB88-vdW": 0.09, "RPBE": 0.13, "range": "0.08 eV, 63% of their mean size (0.08 eV without RPBE)"}, "reaction_energy_eV": {"rev-vdW-DF2": -0.13, "r²SCAN+rVV10": -0.15, "optB88-vdW": -0.19, "RPBE": -0.24, "range": "0.11 eV, 62% of their mean size (0.06 eV without RPBE)", "signs": "agree"}, "rates": {"about": "By transition-state theory, at kT/h over the highest in free energy of the top and the two sides, with no tunnelling, diffusion or count of equivalent paths. Where two fragments meet, a constant is per site, and is to be multiplied by both coverages. The adsorbate's atoms vibrate harmonically on a rigid slab, with imaginary modes and those under 50 cm⁻¹ raised to that, which understates the entropy of what is loosely bound.", "°C": [200, 300, 400], "forward": {"rev-vdW-DF2_zero_point_change_to_the_top_eV": -0.01, "rev-vdW-DF2_prefactor_over_the_top_at_300_°C_per_s": "3.1e+12", "log10_rate_constant_per_s": {"rev-vdW-DF2": [11.3, 11.5, 11.6], "r²SCAN+rVV10": [10.7, 11.1, 11.3], "optB88-vdW": [11.6, 11.8, 11.9], "RPBE": [11.2, 11.4, 11.6], "range": [0.9, 0.7, 0.6], "range_without_RPBE": [0.9, 0.7, 0.6]}}, "backward": {"rev-vdW-DF2_zero_point_change_to_the_top_eV": -0.01, "rev-vdW-DF2_prefactor_over_the_top_at_300_°C_per_s": "4.9e+12", "log10_rate_constant_per_s": {"rev-vdW-DF2": [10.2, 10.6, 10.9], "r²SCAN+rVV10": [9.3, 9.9, 10.4], "optB88-vdW": [9.9, 10.4, 10.7], "RPBE": [8.9, 9.6, 10.0], "range": [1.3, 1.0, 0.9], "range_without_RPBE": [0.9, 0.7, 0.5]}}}, "in_rev-vdW-DF2": {"apart": {"SiClI*": "Cl to 1 Hf; Si to 2 Hf; I to 1 Hf", "I*": "I to 1 Hf", "SiCl*": "Si to 2 Hf and 1 Si; Cl to 1 Hf"}, "along_the_path": {"before": {"eV_against_the_top_on_the_structures_mesh": -0.11, "parting_Si2–I3_Å": 2.69, "bonded": "Cl to 1 Hf; Si to 2 Hf; I to 1 Hf"}, "top": {"eV_against_the_top_on_the_structures_mesh": 0.0, "parting_Si2–I3_Å": 3.33, "bonded": "Cl to 1 Hf; Si to 2 Hf; I to 1 Hf"}, "after": {"eV_against_the_top_on_the_structures_mesh": -0.26, "parting_Si2–I3_Å": 4.79, "bonded": "Cl to 1 Hf; Si to 2 Hf and 1 Si; I to 1 Hf"}}, "at_the_top": {"bonds_to_the_slab_Å": {"Cl1–Hf(s)": [2.58], "Si2–Hf(s)": [2.63, 3.1], "I3–Hf(s)": [2.84]}, "own_bonds_Å": {"Cl1–Si2": 2.24}, "bader_charge_e": -0.85, "bader_charges_e": {"Cl1": -0.7, "Si2": 0.35, "I3": -0.5}, "work_function_eV": {"clean": 4.4, "with_it": 4.8}, "d_band_centre_of_the_bonded_atoms_when_clean_eV": 1.4, "largest_move_of_a_slab_atom_Å": 0.23, "wavenumbers_cm-1": "95i 28 39 84 115 117 168 209 356", "structure_Å": "Cl1 0.00 0.00 2.22; Si2 2.07 -0.59 1.60; I3 1.97 -3.77 2.60; Hf(s) -0.11 0.52 -0.30; Hf(s) 2.88 -0.81 -0.89; Hf(s) 2.25 -4.09 -0.21"}}, "run_times": ["a search for a fragment's poses with the learned potential PET-MAD (51 atoms): 298 s on 16 vCPUs (AMD EPYC).", "a search for a step's saddles with the learned potential PET-MAD (51 atoms): 380 s on 16 vCPUs (AMD EPYC).", "rev-vdW-DF2 search for a saddle and its ends in our DFT code, with the learned potential PET-MAD choosing the steps, 2 runs (51 atoms): 310 to 571 s each on 16 vCPUs (AMD EPYC, Intel Xeon).", "rev-vdW-DF2 relaxation of a slab in our DFT code (48 atoms): 69 s on 16 vCPUs (Intel Xeon).", "rev-vdW-DF2 single point on a slab in our DFT code, with a search for lower electronic states, 3 runs (48 to 51 atoms): 25 to 248 s each on 16 vCPUs (AMD EPYC, Intel Xeon).", "r²SCAN+rVV10 single point on a slab in our DFT code, with a search for lower electronic states, 2 runs (48 to 51 atoms): 90 to 117 s each on 16 vCPUs (AMD EPYC).", "optB88-vdW single point on a slab in our DFT code, with a search for lower electronic states, 2 runs (48 to 51 atoms): 36 to 50 s each on 16 vCPUs (AMD EPYC).", "RPBE single point on a slab in our DFT code, with a search for lower electronic states, 2 runs (48 to 51 atoms): 24 to 34 s each on 16 vCPUs (AMD EPYC).", "searches for saddles and their ends with a learned potential, and not DFT (51 atoms): 15 s on one shared H100.", "rev-vdW-DF2 force constants of an adsorbate by finite differences in our DFT code (51 atoms): 269 s on 16 vCPUs (AMD EPYC)."]}